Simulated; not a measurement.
{"formula": "BiIrSe", "space_group": "P2_13", "property": "point defect", "of": {"defect": "Cl on Se's site"}, "method": {"name": "r²SCAN supercell at one k-point, searched from several starting structures in PBEsol, corrected for its size, and set against HSE06's band edges", "program": "VASP 6.6.1, with our DFT code for the band edges and the permittivity, and pydefect 0.10.1 for the correction", "known_error": "Twenty donors' levels were 0.15 eV from measured ones on average, but the seven deeper than 0.1 eV were 0.4 off and the worst 1.4; formation energies were 0.5 eV off for Schottky and Frenkel pairs, nearly all in halides, and a like calculation of neutral oxygen vacancies was 0.8 eV off."}, "notes": ["Charges from +1 to −1 were calculated, in a supercell of 48 atoms whose images lie 11.0 Å apart. There, at one mean-value k-point, away from Γ, VASP relaxed eight defect structures with PBEsol, and then, with r²SCAN, the best at each charge that the defect held. A relaxation stops, often at its first step in the second functional, once it is predicted to gain under 4 meV more in the first or 8 meV in the second, and that gain is counted. One that runs out of steps may have up to 50 meV left. The size correction (after Kumagai and Oba) uses a static permittivity of 27.", "Cl₂ is taken as no richer than at 1000 K and 1 bar, and all else is at 0 K.", "Only the nearest neighbours are listed, so longer bonds may be left out.", "The remaining notes are on the crystal's structure and ground state.", "Without spin–orbit coupling, the gap in r²SCAN of a compound of Pb, Bi or Po can be far wider than the real one, as it is in PbTe and Bi₂Te₃.", "With spin–orbit coupling a gap in r²SCAN is usually too narrow, so it needn't be nearer the real one than the gap without."], "caution": "Some of these results are doubtful; see the notes after them.", "structure": {"cell": {"a": 6.345}, "sites": [["Bi", "4a", 0.3703, 0.3703, 0.3703], ["Ir", "4a", 0.0132, 0.0132, 0.0132], ["Se", "4a", 0.6208, 0.6208, 0.6208]], "relaxed_in": "r²SCAN", "starting_structure": "a calculated one from the Materials Project"}, "values": {"host_band_gap_eV": 1.18, "stable_charges": [1, 0], "further_charges_may_be_stable": true, "transition_levels": [{"charges": "+1/0", "above_valence_band_eV": 1.17, "below_conduction_band_eV": 0.01, "kind": "shallow donor"}], "formation_energy_with_fermi_level_at_valence_band_top_eV": {"+1": 0.68, "0": 1.84}, "formation_energy_with_fermi_level_in_mid_gap_eV": 1.26, "growth_for_these_energies": {"favours_the_defect": "most", "chemical_potentials_from_elements_at_0_K_eV": {"Cl": -1.5, "Se": -0.88}, "in_equilibrium_with": ["elemental Ir", "solid IrBi₂ from the Materials Project", "solid BiCl₃ from our own calculations"]}}, "ground_state": {"method": "r²SCAN", "program": "our DFT code", "energy_above_hull_meV_per_atom": 0, "magnetic_order": "none"}, "notes_on_the_results": {"notes": ["Aligned by the mean electrostatic potential, HSE06's valence-band top lies 0.25 eV below r²SCAN's, and its conduction-band bottom 0.14 eV above r²SCAN's, whose gap is 0.78 eV with the supercell's settings. These values leave out spin–orbit coupling, which narrows the ground state's gap by 0.16 eV. Unless it is said below, a deep level stays put while those edges move, so its depth changes by that edge's shift.", "The level (+1/0) is shallow: no deeper state of its electron was found by a search that began in PBEsol, and a hydrogen-like model with a calculated band mass of 0.5 free-electron masses binds it by under 0.01 eV.", "At a charge of +1, it has 3 Ir at 2.58 to 2.65 Å and 1 Bi at 2.84 Å, where Se had 3 Ir at 2.57 Å and 1 Bi at 2.75 Å.", "This method can miss carriers that trap themselves on low-spin Co in its oxides, so it may miss one on Ir here, and a shallow level may in truth be deep. At a charge of −1 the extra electrons spread widely from each of the search's usual starting structures that settled in PBEsol, whose conduction band lies too low. A DX centre isn't ruled out."]}, "run_times": {"this_property": ["Our DFT code, HSE06 single point with band energies (12 atoms, 54 k-points, bands at 4 k-points): 85 s on 16 vCPUs (AMD EPYC).", "Our DFT code, HSE06 single point (12 atoms, 54 k-points): 32 s on 16 vCPUs (AMD EPYC).", "Our DFT code, r²SCAN single point with band energies (12 atoms, 5×5×5 k-mesh, bands at 4 k-points): 17 s on 4 vCPUs (AMD EPYC).", "Our DFT code, r²SCAN DFPT Γ-point phonons, permittivity and Born charges with their ground state (12 atoms, 5×5×5 k-mesh, further k-points of its own for the field's response): 78 s on 16 vCPUs (AMD EPYC).", "pydefect, finite-size charge corrections, 7 runs: 2 to 3 s each on 4 vCPUs (Intel Xeon), summing to 20 s.", "Its runs, timed or not, include those on the perfect crystal, and any on an element, but not those behind its hull of competing phases."]}}